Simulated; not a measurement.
{"formula": "Ho6Cu16Al7", "space_group": "Fm-3m", "property": "relaxed structure and formation energy", "method": {"name": "r²SCAN", "program": "our DFT code", "known_error": "On compounds of trivalent lanthanides with 4f in the core in our tests, it missed measured volumes by 1.5% and five formation enthalpies by 0.1 eV per atom on average. Its competing phases and elements may have used any of our builds. Put on one zero, their energies agreed within 0.13 meV per atom in nine of ten, but about one magnetic run in fifty ended in another state."}, "notes": ["A learned potential took the relaxation's first steps, and DFT finished it. No distortion of lower symmetry was looked for, except any that an order of spins or orbitals brings, so the crystal may be unstable against one.", "The hull is built from a list of measured and predicted phases of these elements, in the same method. Most of those were relaxed by a learned potential and then loosely by DFT, which in a few left the potential's cell as it was.", "The states at the Fermi level are averaged over about 0.1 eV.", "A label such as Cu1 counts that element's sites, in the structure's order.", "Our list of phases has no other structure of this formula, so none was compared.", "Ho is calculated as trivalent, with its 4f electrons held in the core, so their moment and levels are left out. Its PAW file is pslibrary's, regenerated with an added f projector that was set by agreement with VASP.", "Holding 4f in the core leaves false steps in formation energy from one lanthanide to the next. The energy above the hull mostly cancels these steps. A frozen 4f shell overstates the lanthanides' contraction."], "values": {"formation_energy_eV_per_atom": -0.412, "energy_above_hull_meV_per_atom": 0, "band_gap_eV": 0.0, "states_at_fermi_level_per_eV_per_atom": 0.46, "unenhanced_sommerfeld_coefficient_mJ_per_K2_per_mol_of_atoms": 1.09, "density_g_per_cm3": 8.03, "volume_Å3_per_atom": 15.66, "magnetic_order_without_4f_moments": "none", "dimensions_of_bonding": 3, "is_polar": false, "nearest_neighbours_Å": {"Cu–Al": 2.5, "Ho–Cu": 2.91}, "neighbours": {"Ho": "8 Cu (4 at 2.91 and 4 at 3.03 Å), 4 Al at 3.08 Å and 4 Ho at 3.68 Å [1 more Al at 3.50 Å]", "Cu1": "4 Al (1 at 2.58 and 3 at 2.66 Å), 6 Cu (3 at 2.65 and 3 at 2.98 Å) and 3 Ho at 2.91 Å", "Cu2": "3 Al at 2.50 Å, 6 Cu (3 at 2.64 and 3 at 2.65 Å) and 3 Ho at 3.03 Å [icosahedron]", "Al1": "8 Cu at 2.58 Å [cube]", "Al2": "8 Cu (4 at 2.50 and 4 at 2.66 Å) and 4 Ho at 3.08 Å [icosahedron]"}, "lowest_mixture_of_other_formulas": [{"formula": "Ho2Cu7Al3", "space_group": "P2/m", "share_of_atoms": 0.414, "formation_energy_eV_per_atom": -0.397, "structure_is_by_analogy": true}, {"formula": "HoCu4Al", "space_group": "Cmmm", "share_of_atoms": 0.345, "formation_energy_eV_per_atom": -0.343, "structure_is_by_analogy": true}, {"formula": "HoCuAl", "space_group": "P-62m", "share_of_atoms": 0.241, "formation_energy_eV_per_atom": -0.51, "structure_is_from": "the Materials Project"}], "energy_above_that_mixture_meV_per_atom": -6}, "structure": {"cell": {"a": 12.202}, "sites": [["Ho", "24e", 0.2866, 0, 0], ["Cu", "32f", 0.1222, 0.1222, 0.1222], ["Cu", "32f", 0.3264, 0.3264, 0.3264], ["Al", "4a", 0, 0, 0], ["Al", "24d", 0, 0.25, 0.25]], "relaxed_in": "r²SCAN", "before_relaxation": {"source": "a calculated one from the Materials Project", "space_group": "Fm-3m", "cell": {"a": 12.311}, "sites": [["Ho", "24e", 0.2905, 0, 0], ["Cu", "32f", 0.1206, 0.1206, 0.1206], ["Cu", "32f", 0.3272, 0.3272, 0.3272], ["Al", "4a", 0, 0, 0], ["Al", "24d", 0, 0.25, 0.25]]}}, "notes_on_the_results": {"notes": ["The formation energy is relative to hcp Ho (taken without spin, though weak 5d moments would lower that metal by about 20 meV per atom in r²SCAN with 4f frozen), fcc Cu and fcc Al.", "The relaxed crystal is itself among the listed phases, one from the Materials Project, and the Materials Project or the COD lists a sample in its space group.", "No lower state came from starting with parallel or opposed spins."]}, "run_times": {"relaxation_and_ground_state": ["The learned potential PET-OMat, first guess at the structure, which DFT may not use (29 atoms): 7 s on 4 vCPUs (AMD EPYC).", "Our DFT code, r²SCAN single point, 5 runs (29 atoms): from 22 s (4×4×4 k-mesh, light settings) to 79 s (4×4×4 k-mesh, spin-polarised, light settings) on 4 vCPUs (Intel Xeon), summing to 3.8 min.", "Our DFT code, r²SCAN single point, 6 runs: from 14 s (29 atoms, 6×6×6 k-mesh) to 60 s (29 atoms, 4×4×4 k-mesh, spin-polarised, light settings) on 16 vCPUs, summing to 3.9 min.", "Our DFT code, r²SCAN relaxation (29 atoms, 5×5×5 k-mesh, 4 steps): 38 s on 4 vCPUs (Intel Xeon 6975P-C).", "Our DFT code, r²SCAN single point with band energies (29 atoms, 5×5×5 k-mesh, bands at 29 k-points): 19 s on 16 vCPUs (Intel Xeon).", "Together these used 86 vCPU-minutes."]}}